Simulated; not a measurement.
{"formula": "CsBrF4", "space_group": "Immm", "property": "Bader charges", "method": {"name": "r²SCAN, with Bader's analysis of the density", "program": "our DFT code", "known_error": "In our tests on over 100 crystals, our DFT code's and VASP's mean charges of an element differed by 0.01 e in the median, and by about 0.3 e at most, in perchlorates, where our DFT code's match a calculation with all the electrons."}, "notes": ["A Bader charge is not an oxidation state: in a salt it's usually smaller, and in an alloy it also counts how the atoms share the space.", "Our own script averages the atoms' charges, and gives any maximum of the density on a bond between two like atoms of a non-metal or metalloid to those atoms.", "The remaining notes are on the crystal's structure and ground state.", "The gap of a halide in r²SCAN is typically 25 to 35% too narrow, by our tests."], "structure": {"cell": {"a": 5.538, "b": 6.924, "c": 12.302}, "sites": [["Cs", "4i", 0, 0, 0.2164], ["Br", "2b", 0, 0.5, 0.5], ["Br", "2d", 0.5, 0, 0.5], ["F", "4g", 0, 0.2247, 0], ["F", "4j", 0.5, 0, 0.3436], ["F", "8l", 0, 0.308, 0.3881]], "relaxed_in": "r²SCAN", "starting_structure": "a calculated one from the Materials Project"}, "values": {"mean_charges_e": {"Cs": 0.95, "Br": 1.51, "F": -0.62}, "mean_basin_volumes_Å3": {"Cs": 34.9, "Br": 18.2, "F": 15.8}}, "ground_state": {"method": "r²SCAN", "program": "our DFT code", "energy_above_hull_meV_per_atom": 0, "magnetic_order": "none"}, "run_times": {"this_property": ["Our DFT code, r²SCAN single point with Bader charges (12 atoms, 147 k-points): 10 s on 4 vCPUs (AMD EPYC)."]}}